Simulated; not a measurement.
{"series": "Wet etching by H₂SO₄, with 3 further water molecules: In(OH)₂(H₂O) bound to an element of group V", "what_changes": "the group that leaves", "about": "These values are gathered from the members' own records, and the series may have further members that aren't given here. A pair of members is compared in the methods that have both. The methods disagree on it if two put it in opposite orders, each by more than any stated margin, and it's otherwise too close to tell if one is within that margin. Signs are counted likewise. A percentage is null where the mean size is within the margin. Agreement between methods doesn't show that they're right.", "quantities": [{"quantity": "the free-energy barrier at 25 °C, in kJ/mol, as the largest rise from the separate reactants, their complex or an intermediate", "methods_and_checks": ["Each cluster is a free molecule, whose name gives the bond that breaks after a dash, or as atoms 1 and 2 of its SMILES, and one step's rate isn't a film's etch rate. The functionals' values are def2-TZVPD single points by PySCF 2.15.1, in SMD water unless another continuum is named, on B3LYP-D4's structures, which a learned potential proposed, and with B3LYP-D4's vibrations. Any CCSD(T) is Psi4 1.11's DLPNO, with MP2's correction to the basis limit and ωB97M-V's solvation. The separate reactants are the cluster alone, and the etchant with its waters, each at 1 mol/L but for water, which is pure. Every method's barrier is along the path whose top is the lowest found by ωB97M-V, though it may start from a minimum beside that path, and every method's highest free energy is on that same path, which needn't be the lowest by the other methods. These calculations missed their check against measurements. ωB97M-V's barriers are 13 kJ/mol (17%) off on average for molecules in water, and order 49 of 53 clearly different pairs rightly, but its differences are about as far off as the measured ones are large. Against films' etch rates it's 27 kJ/mol (30%) off for Si, Ge and their compounds, and 44 (54%) too low for metals' oxides. It orders only 24 of 35 clear pairs of films rightly, and wrongly makes nitride faster than silica in dilute HF, and Ge slower than Si in H₂O₂.", "A metal starts with at most four neighbours here, fewer than it has in many solids, and so may react far more easily than its film. Its levels include its uptake of water, which is taken to be fast, so they aren't like for like with a nonmetal's. It can take up only the case's own few waters, which it shares with any second metal, so it may still have too few.", "The etchant's parts start together, and the cost of bringing them together from a dilute bath is left out."], "members": [{"member": "In(OH)₂(H₂O)–PH₂", "note": "Binding first. Its zero leaves out the coming together of HSO₄⁻ and H₃O⁺ from a dilute bath, whose free energy is +21 kJ/mol by ωB97M-V at 1 mol/L, from three waters round each.", "ωB97M-V": 87.7, "PBE0-D3(BJ)": 72.8, "r²SCAN-D4": 75.4, "LC-ωPBE-D3(BJ)": 69.1, "ωB97M-V in C-PCM": 97.5}, {"member": "In(OH)₂(H₂O)–AsH₂", "note": "Binding first. Its zero leaves out the coming together of HSO₄⁻ and H₃O⁺ from a dilute bath, whose free energy is +21 kJ/mol by ωB97M-V at 1 mol/L, from three waters round each. Its record lists a doubt.", "ωB97M-V": 94.6, "PBE0-D3(BJ)": 88.4, "r²SCAN-D4": 82.4, "LC-ωPBE-D3(BJ)": 75.9, "ωB97M-V in C-PCM": 108.1}], "agreement": {"margin": 4.0, "all methods": {"on_each_member's_sign": {"agree": 2, "disagree": 0}, "on_each_pair's_order": {"agree": 1, "disagree": 0}}, "PBE0-D3(BJ) against ωB97M-V": {"on_each_member's_sign": {"agree": 2, "disagree": 0}, "on_each_pair's_order": {"agree": 1, "disagree": 0}, "mean_difference": -10.5, "mean_absolute_difference_as_percent_of_the_mean_size": 11.6, "mean_absolute_difference_in_changes_between_members_as_percent_of_their_mean_size": 126.1}, "r²SCAN-D4 against ωB97M-V": {"on_each_member's_sign": {"agree": 2, "disagree": 0}, "on_each_pair's_order": {"agree": 1, "disagree": 0}, "mean_difference": -12.2, "mean_absolute_difference_as_percent_of_the_mean_size": 13.4, "mean_absolute_difference_in_changes_between_members_as_percent_of_their_mean_size": 1.4}, "LC-ωPBE-D3(BJ) against ωB97M-V": {"on_each_member's_sign": {"agree": 2, "disagree": 0}, "on_each_pair's_order": {"agree": 1, "disagree": 0}, "mean_difference": -18.6, "mean_absolute_difference_as_percent_of_the_mean_size": 20.5, "mean_absolute_difference_in_changes_between_members_as_percent_of_their_mean_size": 1.4}, "ωB97M-V in C-PCM against ωB97M-V": {"on_each_member's_sign": {"agree": 2, "disagree": 0}, "on_each_pair's_order": {"agree": 1, "disagree": 0}, "mean_difference": 11.6, "mean_absolute_difference_as_percent_of_the_mean_size": 12.8, "mean_absolute_difference_in_changes_between_members_as_percent_of_their_mean_size": 53.6}}}, {"quantity": "the path's highest free energy above the separate reactants at 25 °C, in kJ/mol", "methods_and_checks": ["Each cluster is a free molecule, whose name gives the bond that breaks after a dash, or as atoms 1 and 2 of its SMILES, and one step's rate isn't a film's etch rate. The functionals' values are def2-TZVPD single points by PySCF 2.15.1, in SMD water unless another continuum is named, on B3LYP-D4's structures, which a learned potential proposed, and with B3LYP-D4's vibrations. Any CCSD(T) is Psi4 1.11's DLPNO, with MP2's correction to the basis limit and ωB97M-V's solvation. The separate reactants are the cluster alone, and the etchant with its waters, each at 1 mol/L but for water, which is pure. Every method's barrier is along the path whose top is the lowest found by ωB97M-V, though it may start from a minimum beside that path, and every method's highest free energy is on that same path, which needn't be the lowest by the other methods. These calculations missed their check against measurements. ωB97M-V's barriers are 13 kJ/mol (17%) off on average for molecules in water, and order 49 of 53 clearly different pairs rightly, but its differences are about as far off as the measured ones are large. Against films' etch rates it's 27 kJ/mol (30%) off for Si, Ge and their compounds, and 44 (54%) too low for metals' oxides. It orders only 24 of 35 clear pairs of films rightly, and wrongly makes nitride faster than silica in dilute HF, and Ge slower than Si in H₂O₂.", "A metal starts with at most four neighbours here, fewer than it has in many solids, and so may react far more easily than its film. Its levels include its uptake of water, which is taken to be fast, so they aren't like for like with a nonmetal's. It can take up only the case's own few waters, which it shares with any second metal, so it may still have too few.", "The etchant's parts start together, and the cost of bringing them together from a dilute bath is left out."], "members": [{"member": "In(OH)₂(H₂O)–PH₂", "ωB97M-V": -14.5, "PBE0-D3(BJ)": -17.6, "r²SCAN-D4": -24.5, "LC-ωPBE-D3(BJ)": -26.2, "ωB97M-V in C-PCM": -27.3}, {"member": "In(OH)₂(H₂O)–AsH₂", "ωB97M-V": -4.6, "PBE0-D3(BJ)": -6.8, "r²SCAN-D4": -15.0, "LC-ωPBE-D3(BJ)": -18.8, "ωB97M-V in C-PCM": -6.6}], "agreement": {"margin": 4.0, "all methods": {"on_each_member's_sign": {"agree": 2, "disagree": 0}, "on_each_pair's_order": {"agree": 1, "disagree": 0}}, "PBE0-D3(BJ) against ωB97M-V": {"on_each_member's_sign": {"agree": 2, "disagree": 0}, "on_each_pair's_order": {"agree": 1, "disagree": 0}, "mean_difference": -2.65, "mean_absolute_difference_as_percent_of_the_mean_size": 27.7, "mean_absolute_difference_in_changes_between_members_as_percent_of_their_mean_size": 9.1}, "r²SCAN-D4 against ωB97M-V": {"on_each_member's_sign": {"agree": 2, "disagree": 0}, "on_each_pair's_order": {"agree": 1, "disagree": 0}, "mean_difference": -10.2, "mean_absolute_difference_as_percent_of_the_mean_size": 106.8, "mean_absolute_difference_in_changes_between_members_as_percent_of_their_mean_size": 4.0}, "LC-ωPBE-D3(BJ) against ωB97M-V": {"on_each_member's_sign": {"agree": 2, "disagree": 0}, "on_each_pair's_order": {"agree": 1, "disagree": 0}, "mean_difference": -12.9, "mean_absolute_difference_as_percent_of_the_mean_size": 135.6, "mean_absolute_difference_in_changes_between_members_as_percent_of_their_mean_size": 25.3}, "ωB97M-V in C-PCM against ωB97M-V": {"on_each_member's_sign": {"agree": 2, "disagree": 0}, "on_each_pair's_order": {"agree": 1, "disagree": 0}, "mean_difference": -7.4, "mean_absolute_difference_as_percent_of_the_mean_size": 77.5, "mean_absolute_difference_in_changes_between_members_as_percent_of_their_mean_size": 109.1}}}, {"quantity": "the free energy of the whole reaction with the neutral reagent, between separate molecules with no explicit water at 25 °C, in kJ/mol", "methods_and_checks": ["Each cluster is a free molecule, whose name gives the bond that breaks after a dash, or as atoms 1 and 2 of its SMILES, and one step's rate isn't a film's etch rate. The functionals' values are def2-TZVPD single points by PySCF 2.15.1, in SMD water unless another continuum is named, on B3LYP-D4's structures, which a learned potential proposed, and with B3LYP-D4's vibrations. Any CCSD(T) is Psi4 1.11's DLPNO, with MP2's correction to the basis limit and ωB97M-V's solvation. The separate reactants are the cluster alone, and the etchant with its waters, each at 1 mol/L but for water, which is pure.", "Against eight measured equilibria, ωB97M-V's net reactions are 28 kJ/mol (109%) too favourable for the four in which HF replaces a borate's OH, and 6 (47%) off on average for the rest."], "members": [{"member": "In(OH)₂(H₂O)–PH₂", "note": "The form of O=S(=O)(O)[O][In]([OH])([OH])<-[OH2] that is used has O(S) and OH₂(In) in place of the named form's OH(In) and OH(S), since none was found that is clearly lower by ωB97M-V.", "ωB97M-V": -62.7, "PBE0-D3(BJ)": -54.9, "r²SCAN-D4": -59.1, "LC-ωPBE-D3(BJ)": -68.0, "CCSD(T)": -61.0, "ωB97M-V in C-PCM": -38.2}, {"member": "In(OH)₂(H₂O)–AsH₂", "note": "The form of O=S(=O)(O)[O][In]([OH])([OH])<-[OH2] that is used has O(S) and OH₂(In) in place of the named form's OH(In) and OH(S), since none was found that is clearly lower by ωB97M-V.", "ωB97M-V": -45.5, "PBE0-D3(BJ)": -38.0, "r²SCAN-D4": -42.7, "LC-ωPBE-D3(BJ)": -53.2, "CCSD(T)": -43.4, "ωB97M-V in C-PCM": -21.4}], "agreement": {"margin": 4.0, "all methods": {"on_each_member's_sign": {"agree": 2, "disagree": 0}, "on_each_pair's_order": {"agree": 1, "disagree": 0}}, "PBE0-D3(BJ) against ωB97M-V": {"on_each_member's_sign": {"agree": 2, "disagree": 0}, "on_each_pair's_order": {"agree": 1, "disagree": 0}, "mean_difference": 7.65, "mean_absolute_difference_as_percent_of_the_mean_size": 14.1, "mean_absolute_difference_in_changes_between_members_as_percent_of_their_mean_size": 1.7}, "r²SCAN-D4 against ωB97M-V": {"on_each_member's_sign": {"agree": 2, "disagree": 0}, "on_each_pair's_order": {"agree": 1, "disagree": 0}, "mean_difference": 3.2, "mean_absolute_difference_as_percent_of_the_mean_size": 5.9, "mean_absolute_difference_in_changes_between_members_as_percent_of_their_mean_size": 4.7}, "LC-ωPBE-D3(BJ) against ωB97M-V": {"on_each_member's_sign": {"agree": 2, "disagree": 0}, "on_each_pair's_order": {"agree": 1, "disagree": 0}, "mean_difference": -6.5, "mean_absolute_difference_as_percent_of_the_mean_size": 12.0, "mean_absolute_difference_in_changes_between_members_as_percent_of_their_mean_size": 14.0}, "CCSD(T) against ωB97M-V": {"on_each_member's_sign": {"agree": 2, "disagree": 0}, "on_each_pair's_order": {"agree": 1, "disagree": 0}, "mean_difference": 1.9, "mean_absolute_difference_as_percent_of_the_mean_size": 3.5, "mean_absolute_difference_in_changes_between_members_as_percent_of_their_mean_size": 2.3}, "ωB97M-V in C-PCM against ωB97M-V": {"on_each_member's_sign": {"agree": 2, "disagree": 0}, "on_each_pair's_order": {"agree": 1, "disagree": 0}, "mean_difference": 24.3, "mean_absolute_difference_as_percent_of_the_mean_size": 44.9, "mean_absolute_difference_in_changes_between_members_as_percent_of_their_mean_size": 2.3}}}]}